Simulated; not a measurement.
{"formula": "K3RuO4F", "space_group": "I4/mcm", "property": "magnetocrystalline anisotropy and orbital moments", "method": {"name": "r²SCAN with spin–orbit coupling, in the projected form, by second variation, and then self-consistently", "program": "dft", "known_error": "Our tests hardly cover such a crystal, and so don't give its error. r²SCAN has no unique form for spins that can tilt. On 60 random magnets with small cells, in the DFT code but with older PAW data and coarser k-meshes, the spin–orbit part in its multicollinear form, which we trust less, differed from the projected form's by a median of 21%, and had the other sign for 6."}, "notes": ["With 4d and 5d ions we have set three insulators against measurements, whose sizes are uncertain by a factor of two or three. For SrRu₂O₆ and NaOsO₃ r²SCAN gave the measured easy axis, but a smaller size, by up to about five times, or fifteen with canting left out. For (NH₄)₂ReF₆, with rubidium standing in for its ammonium, it gave about twice the size that a powder's susceptibility suggests, and the other sign.", "The anisotropy is for 0 K, and includes the dipolar energy. We haven't tested the orbital moments against measurements.", "The remaining notes are on the crystal's structure and ground state.", "r²SCAN can choose the wrong magnetic order, or give one to a crystal that really has none."], "caution": "Some of these results are doubtful; see the notes after them.", "values": {"anisotropy_constant_MJ_per_m3": 0.1, "anisotropy_energy_meV_per_magnetic_atom": 0.099, "easy_axis": "c", "direction_is_clear_of_the_known_error": null, "orbital_moments_μB": {"spins along c": {"Ru": -0.051, "O": 0.005}, "spins along a": {"Ru": -0.044, "O": 0.006}}}, "structure": {"cell": {"a": 7.222, "c": 11.99}, "sites": [["K", "4a", 0, 0, 0.25], ["K", "8h", 0.1827, 0.6827, 0], ["Ru", "4b", 0, 0.5, 0.25], ["O", "16l", 0.1379, 0.6379, 0.3394], ["F", "4c", 0, 0, 0]], "relaxed_in": "r²SCAN", "starting_structure": "a calculated one from the Open Quantum Materials Database"}, "ground_state": {"method": "r²SCAN", "program": "dft", "energy_above_hull_meV_per_atom": 29, "magnetic_order": "antiferromagnetic"}, "notes_on_the_results": {"notes": ["In the calculated order, spins are opposed in all of the Ru–Ru pairs at 5.11 Å and in all at 6.00 Å. The real crystal's pattern can be another.", "These values may be far off, even in sign, since it is an insulator whose Ru has 2 of one spin's d orbitals, and none of the other's, over 80% full.", "Spin–orbit coupling is added to the collinear state by second variation, and then self-consistently. In r²SCAN the spin moments within atomic spheres are Ru ±0.79, O ±0.18 μB. Without spin–orbit coupling, and on a rough k-mesh, the gap is about 1.4 eV. With the coupling, the narrowest in the self-consistent runs is 1.37 eV.", "The easy axis comes out as c. Spins at right angles to it, along a, cost 0.099 meV per magnetic atom more, so K = 0.101 MJ/m³. In our tests on insulators semilocal functionals have missed by as much as this K, so which direction is easiest is in some doubt.", "In meV per magnetic atom, the energy along a less that along c is made of +0.098 from spin–orbit coupling in second variation, −0.001 from making it self-consistent and +0.002 from the dipolar fields between the atoms (without a sample's shape). Half the change in each element's spin–orbit energy is K −0.001, Ru +0.101, O −0.003, F +0.000. That splits what two elements cause together equally between them, and would add up to the first part if second order were exact.", "Orbital moments are means over a site's atoms, projected on orthogonalised (Löwdin) atomic orbitals, in second variation, and positive where parallel to the atom's spin.", "The dipolar part is summed over the spin density of the run without spin–orbit coupling. It leaves out each atom's field on itself, taking an atom to be all the points that lie nearest to it. With touching spheres as the atoms, it would be +0.001 meV per magnetic atom, in place of +0.002.", "In its projected form, r²SCAN sees the spin density only along the direction that is being tested, so a tilt of the spins away from that direction has no exchange field.", "The finest k-mesh has 256 points, with a smearing of 0.05 eV. The directions are compared by their free energies at that smearing. The PAW data and the cutoff, of 627 eV, are the defaults of the DFT code.", "The remaining notes are on the crystal's structure and ground state.", "Without a U, the gap in r²SCAN of a compound with moments on an open d shell can be several times too narrow.", "The ground state leaves out spin–orbit coupling, which is strong on Ru, and can change or remove the moments, and with them the order and any gap."]}, "run_times": {"this_property": ["r²SCAN single point (18 atoms, 32 k-points, spin-polarised): 18 s on 16 vCPUs (Intel Xeon).", "NumPy and SciPy, dipolar sum over the spin density: 16 s on 16 vCPUs (Intel Xeon).", "r²SCAN single point with force-theorem magnetic anisotropy, continued from the converged state, 2 runs (18 atoms, 32 k-points, spin-polarised): 43 s and 1.9 min (256-point k-mesh for the non-self-consistent bands) on 16 vCPUs (Intel Xeon).", "r²SCAN+SOC single point, 2 runs (18 atoms, 256 k-points, non-collinear): 2.5 to 4.7 min each on 16 vCPUs (Intel Xeon).", "Together these used 2.8 vCPU-hours."]}}